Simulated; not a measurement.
{"formula": "HgIn2Te4", "space_group": "I-4", "property": "dielectric response", "method": {"name": "r²SCAN perturbation theory for the field, and r²SCAN+rVV10 finite displacements for the vibrations, at 0 K", "program": "dft", "known_error": "In our tests against measurements, in r²SCAN, electronic permittivities of main-group and closed-shell compounds were typically 4% too high (65 crystals), and static ones under 20 were 4% off (85, mostly measured at room temperature)."}, "notes": ["In our tests on crystals that have gaps under 1.5 eV and no Pb or Bi, the electronic permittivity was up to 40% off.", "The indices and the reflectance, at normal incidence, hold well below the gap and above the vibrations, and the polarisability is by Clausius and Mossotti's relation. A single permittivity is a mean over directions, and the single index and the reflectance follow from the mean electronic permittivity. The principal indices are listed lowest first, and the birefringence is their spread.", "Tensors have x along a and y in the plane of a and b, and a Born tensor is that of the atom at its site's listed position, with a row for each direction of the field. An element's sites are numbered in the structure's order.", "The listed frequencies are harmonic, at Γ and transverse, with each degenerate set given once. Stability away from Γ wasn't calculated.", "The static permittivity is for a cell that keeps its shape, so it leaves out any part from a piezoelectric strain.", "The values leave out spin–orbit coupling.", "The remaining notes are on the crystal's structure and ground state.", "Without spin–orbit coupling, a narrow gap in r²SCAN+rVV10 of a compound of Sb, Te, Hg or Tl can be too wide as well as too narrow.", "With spin–orbit coupling a gap in r²SCAN+rVV10 is usually too narrow, so it needn't be nearer the real one than the gap without."], "caution": "Some of these results are doubtful; see the notes after them.", "structure": {"cell": {"a": 6.284, "c": 12.457}, "sites": [["Hg", "2a", 0, 0, 0], ["In", "2b", 0, 0, 0.5], ["In", "2c", 0, 0.5, 0.25], ["Te", "8g", 0.2221, 0.2732, 0.6383]], "relaxed_in": "r²SCAN+rVV10", "starting_structure": "a measured one from the Crystallography Open Database"}, "values": {"static_permittivity": 13.9, "electronic_permittivity": 9.71, "ionic_permittivity": 4.16, "refractive_index": 3.12, "principal_refractive_indices": [3.096, 3.127, 3.127], "birefringence": 0.03, "reflectance_below_the_gap": 0.264, "electronic_polarisability_Å3_per_formula_unit": 43.7, "static_permittivity_tensor": [[14.1, 0, 0], [0, 14.1, 0], [0, 0, 13.5]], "electronic_permittivity_tensor": [[9.78, 0, 0], [0, 9.78, 0], [0, 0, 9.59]], "born_charges_e": [{"site": "Hg", "mean": 2.71, "tensor": [[2.76, -0.33, 0], [0.33, 2.76, 0], [0, 0, 2.6]]}, {"site": "In1", "mean": 2.8, "tensor": [[2.83, 0.61, 0], [-0.61, 2.83, 0], [0, 0, 2.73]]}, {"site": "In2", "mean": 2.79, "tensor": [[2.67, 0.04, 0], [-0.04, 2.67, 0], [0, 0, 3.04]]}, {"site": "Te", "mean": -2.07, "tensor": [[-2.18, -0.62, -0.45], [-0.46, -1.94, 0.42], [-0.45, 0.53, -2.09]]}], "infrared_active_frequencies_cm-1": [37, 44, 57, 75, 114, 127, 146, 160, 168, 178], "permittivity_that_each_adds": [0.79, 0.04, 0.0, 0.24, 0.92, 0.53, 0.36, 0.86, 0.29, 0.14], "other_optical_frequencies_cm-1": [99, 123, 133], "highest_polar_longitudinal_frequency_cm-1": 184}, "measured": ["Measured on HgIn2Te4 (defect stannite, I-42m): electronic permittivity 8.57 (single crystal, in the basal plane, 300 K, infrared reflectivity).", "Measured on HgIn2Te4 (defect stannite, I-42m): static permittivity 11.06 (single crystal, in the basal plane, 300 K, infrared reflectivity)."], "ground_state": {"method": "r²SCAN+rVV10", "program": "dft", "energy_above_hull_meV_per_atom": 0, "magnetic_order": "none"}, "notes_on_the_results": {"notes": ["The least direct gap is only 0.96 eV in r²SCAN+rVV10, whose gaps are usually too narrow, so the electronic permittivity and the figures that grow with it may be too large. In our tests r²SCAN's ε∞ was 7% above measurement in GaAs, but 29% in Cu₂O, whose band edge has d states.", "Of the 4.16 that the ions add to the mean permittivity, 0.92 comes from the vibration at 114 cm⁻¹ (kinetic energy 70% Te and 27% Hg), 0.86 from that at 160 cm⁻¹ (56% In and 44% Te) and 0.79 from that at 37 cm⁻¹ (45% Hg, 40% Te and 15% In). The polar vibrations' mean frequency, weighted by what each adds and taken over inverse squares, is 72 cm⁻¹.", "The lowest optical vibration's kinetic energy is 45% Hg, 40% Te and 15% In, and the highest one's 54% In and 46% Te."]}, "run_times": {"this_property": ["r²SCAN+rVV10 finite-difference Γ-point phonons with their ground state (7 atoms, 5×5×5 k-mesh): 4.4 min on 4 vCPUs (Intel Xeon 6975P-C).", "r²SCAN DFPT permittivity and Born charges with their ground state (7 atoms, 5×5×5 k-mesh, 9×9×9 k-mesh for the density and further k-points of its own for the field's response): 79 s on 16 vCPUs (AMD EPYC).", "Together these used 39 vCPU-minutes."]}}